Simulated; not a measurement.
{"formula": "C10H6ClNO", "space_group": "P2_1/c", "property": "electric field gradients and quadrupole couplings", "method": {"name": "r²SCAN+rVV10", "program": "dft", "known_error": "In our tests on 74 crystals, 83 quadrupole couplings of various elements lay typically 10% from the measured ones, and within 25% four times in five, though small ones can be far off."}, "notes": ["The gradients are for atoms at rest. Vzz is the tensor's principal value of largest size. A coupling is the size of eQVzz/h, for the isotope's tabulated quadrupole moment Q (Stone, IAEA, INDC(NDS)-0833, 2021). A site's number counts its element's sites in the structure's order.", "Our tests had no ²H, and no ¹⁴N in a molecule. Where water or a CH₃, NH₃ or NH₄ group turns, a measured coupling is an average, and can be far smaller.", "The remaining notes are on the crystal's structure and ground state.", "In a crystal of molecules, the gap in r²SCAN+rVV10 was typically 35 to 45% narrower than by G₀W₀ in our tests."], "caution": "Some of these results are doubtful; see the notes after them.", "values": {"sites": {"C1": {"Vzz_1e21_V_per_m2": 3.14, "asymmetry": 0.29}, "C2": {"Vzz_1e21_V_per_m2": 4.41, "asymmetry": 0.06}, "C3": {"Vzz_1e21_V_per_m2": 3.12, "asymmetry": 0.15}, "C4": {"Vzz_1e21_V_per_m2": 5.03, "asymmetry": 0.22}, "C5": {"Vzz_1e21_V_per_m2": 2.73, "asymmetry": 0.13}, "C6": {"Vzz_1e21_V_per_m2": 1.61, "asymmetry": 0.59}, "C7": {"Vzz_1e21_V_per_m2": 3.39, "asymmetry": 0.15}, "C8": {"Vzz_1e21_V_per_m2": -2.73, "asymmetry": 0.88}, "C9": {"Vzz_1e21_V_per_m2": -2.99, "asymmetry": 0.41}, "C10": {"Vzz_1e21_V_per_m2": 3.17, "asymmetry": 0.24}, "H1": {"Vzz_1e21_V_per_m2": 2.84, "asymmetry": 0.06, "isotope": "2H", "quadrupole_coupling_size_MHz": 0.196, "highest_NQR_line_MHz": 0.15}, "H2": {"Vzz_1e21_V_per_m2": 2.71, "asymmetry": 0.02, "isotope": "2H", "quadrupole_coupling_size_MHz": 0.188, "highest_NQR_line_MHz": 0.142}, "H3": {"Vzz_1e21_V_per_m2": 2.8, "asymmetry": 0.05, "isotope": "2H", "quadrupole_coupling_size_MHz": 0.193, "highest_NQR_line_MHz": 0.147}, "H4": {"Vzz_1e21_V_per_m2": 2.5, "asymmetry": 0.04, "isotope": "2H", "quadrupole_coupling_size_MHz": 0.173, "highest_NQR_line_MHz": 0.131}, "H5": {"Vzz_1e21_V_per_m2": 2.86, "asymmetry": 0.05, "isotope": "2H", "quadrupole_coupling_size_MHz": 0.198, "highest_NQR_line_MHz": 0.151}, "H6": {"Vzz_1e21_V_per_m2": 2.75, "asymmetry": 0.06, "isotope": "2H", "quadrupole_coupling_size_MHz": 0.19, "highest_NQR_line_MHz": 0.145}, "O": {"Vzz_1e21_V_per_m2": -17.9, "asymmetry": 0.31, "isotope": "17O", "quadrupole_coupling_size_MHz": 11.1, "highest_NQR_line_MHz": 3.27}, "N": {"Vzz_1e21_V_per_m2": -9.31, "asymmetry": 0.14, "isotope": "14N", "quadrupole_coupling_size_MHz": 4.6, "highest_NQR_line_MHz": 3.61}, "Cl": {"Vzz_1e21_V_per_m2": 33.1, "asymmetry": 0.18, "Vzz_axis": "towards a neighbouring C", "isotope": "35Cl", "quadrupole_coupling_size_MHz": 65.3, "highest_NQR_line_MHz": 32.8}}}, "structure": {"cell": {"a": 11.698, "b": 3.741, "c": 19.369, "beta": 115.18}, "sites": [["C", "4e", 0.1168, 0.1441, 0.3549], ["C", "4e", 0.1475, 0.1251, 0.4893], ["C", "4e", 0.1646, 0.0776, 0.3026], ["C", "4e", 0.184, 0.1356, 0.6245], ["C", "4e", 0.1869, 0.0454, 0.432], ["C", "4e", 0.2206, 0.4743, 0.064], ["C", "4e", 0.2828, 0.5916, 0.8254], ["C", "4e", 0.3055, 0.632, 0.9542], ["C", "4e", 0.3331, 0.6662, 0.0778], ["C", "4e", 0.3523, 0.6983, 0.8996], ["H", "4e", 0.0272, 0.2792, 0.3391], ["H", "4e", 0.0607, 0.2267, 0.9755], ["H", "4e", 0.1123, 0.1585, 0.2436], ["H", "4e", 0.2405, 0.0252, 0.6819], ["H", "4e", 0.3198, 0.6393, 0.7835], ["H", "4e", 0.4419, 0.6637, 0.4176], ["O", "4e", 0.0976, 0.1572, 0.1138], ["N", "4e", 0.3749, 0.7405, 0.0276], ["Cl", "4e", 0.4265, 0.8216, 0.1705]], "relaxed_in": "r²SCAN+rVV10", "starting_structure": "a measured one from the Crystallography Open Database"}, "ground_state": {"method": "r²SCAN+rVV10", "program": "dft", "energy_above_hull_meV_per_atom": 314, "magnetic_order": "none"}, "notes_on_the_results": {"notes": ["By Löwdin's projections, Cl's p orbital along the axis of Vzz holds 1.29 electrons, and the two across it 1.92 each on average. These counts move charge from anions to cations, so they compare only between sites with like neighbours, and to about 0.03 electron. In our tests such counts followed large changes of a gradient, but not always those of about 10%.", "Where the asymmetry is near 1, Vzz's sign and axis say little.", "The remaining notes are on the crystal's structure and ground state.", "Its volume ends 7% smaller than in the measured structure from which it began. The calculation leaves out thermal and zero-point expansion."]}, "run_times": {"this_property": ["r²SCAN+rVV10 single point with electric field gradients (76 atoms, 60 k-points): 51 s on 16 vCPUs (Intel Xeon).", "r²SCAN+rVV10 single point (76 atoms, 60 k-points): 62 s on 16 vCPUs (Intel Xeon).", "Together these used 30 vCPU-minutes."]}}